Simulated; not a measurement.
{"formula": "PdPt9Cu2", "space_group": "P4/mmm", "property": "electric field gradients and quadrupole couplings", "method": {"name": "r²SCAN", "program": "dft", "known_error": "In our tests on 74 crystals, 83 quadrupole couplings of various elements lay typically 10% from the measured ones, and within 25% four times in five, though small ones can be far off."}, "notes": ["Spin–orbit coupling is left out, which can move the gradients at and beside Pt. In our tests it moved some heavy elements' by next to nothing, and Bi's in Bi₂Se₃ by over half."], "caution": "Some of these results are doubtful; see the notes after them.", "values": {"sites": null}, "structure": {"cell": {"a": 3.875, "c": 11.717}, "sites": [["Pd", "1a", 0, 0, 0], ["Pt", "1c", 0.5, 0.5, 0], ["Pt", "2e", 0, 0.5, 0.5], ["Pt", "2h", 0.5, 0.5, 0.3364], ["Pt", "4i", 0, 0.5, 0.1724], ["Cu", "2g", 0, 0, 0.3357]], "relaxed_in": "r²SCAN", "starting_structure": "a calculated one from the Alexandria database"}, "ground_state": {"method": "r²SCAN", "program": "dft", "energy_above_hull_meV_per_atom": 0, "magnetic_order": "none"}, "notes_on_the_results": {"notes": ["The gradients are for atoms at rest. Vzz is the tensor's principal value of largest size, in 10²¹ V/m², and η its asymmetry. A site's number counts its element's sites in the structure's order. None is given as a value, since a gradient at Pt didn't settle.", "The gradient at Pt1 didn't settle, since its Vzz of about +0.05 changes by 0.22 on a coarser mesh of k-points.", "At Pt2, Vzz = −4.89 at right angles to c and η = 0.17.", "At Pt3, Vzz = −3.78 along c and η = 0. A coarser mesh of k-points changes it by 7%.", "At Pt4, Vzz = −1.41 at right angles to c and η = 0.13. A coarser mesh of k-points changes it by 15%.", "By Löwdin's projections, Pt2's d orbitals hold 8.98 electrons, and dxy + dx²−y² − (dxz + dyz)/2 − dz² is +0.11, with z along the axis of Vzz; Pt3's d orbitals hold 8.97 electrons, and dxy + dx²−y² − (dxz + dyz)/2 − dz² is +0.11, with z along the axis of Vzz; Pt4's d orbitals hold 8.98 electrons, and dxy + dx²−y² − (dxz + dyz)/2 − dz² is −0.05, with z along the axis of Vzz. These counts move charge from anions to cations, so they compare only between sites with like neighbours, and to about 0.03 electron. A positive imbalance makes Vzz more positive, but uneven p orbitals, which aren't counted, often outweigh it.", "Vzz at other sites: Pd −2.93, Cu +0.14. Vzz at Cu is unsure, since it changes much with the k-points.", "At another element's site that isn't called unsure, a coarser mesh of k-points may change the gradient by up to a quarter, or by 0.04 × 10²¹ V/m² where it is small."]}, "run_times": {"this_property": ["r²SCAN single point with electric field gradients (12 atoms, 1,024 k-points, 800 eV cutoff): 26 s on 16 vCPUs (AMD EPYC).", "r²SCAN single point with electric field gradients (12 atoms, 486 k-points, 800 eV cutoff): 82 s on 4 vCPUs (Intel Xeon).", "r²SCAN single point (12 atoms, 486 k-points): 41 s on 4 vCPUs (AMD EPYC).", "Together these used 15 vCPU-minutes."]}}